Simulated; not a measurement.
{"material": "amorphous Ta₅₉Ba₂₃Si₁₈ oxide", "family": "optical oxide films and glasses", "design": {"base": "Ta", "second": "Si", "second_percent": 18, "third": "Ba", "third_percent": 23, "fourth": null, "fourth_percent": 0}, "nominal_atomic_percent": {"Ba": 7.5, "O": 67.37, "Si": 5.87, "Ta": 19.25}, "method": "One cell of this glass, which learned potentials quenched from the melt and DFT then relaxed. One cell's values scatter about the glass's. Springs kept the hot anions from pairing. So fast a quench leaves more disorder than a real glass has, and the composition may really crystallise or unmix. VASP then calculated the cells in r²SCAN+rVV10 at one k-point, without spin. A cell counts as relaxed if no force is over 0.15 eV/Å. A learned potential proposes how the ions follow a strain or a field, and directions in which it slides are pinned. That can leave one cell's modulus a fifth too high. The moduli are Voigt's averages, an upper bound. Neighbours are counted within 1.32 times the cation's usual distance to its three nearest anions, and their means are over the cations. The mean bond length averages each kind of bond's median. The formation energy is from the elements' crystals and molecules, whose runs had their own cutoff and k-meshes, with no correction. The electrons' responses are plain r²SCAN's. The spectrum is of independent electrons on a finer mesh, with the empty bands raised by HSE06's shift. Tauc's line is fitted where α is 30,000 to 200,000 per cm, and no gap is given where it ends well below the cells' lowest transitions. The index is at 633 nm, from ε∞ in a finite field, with that spectrum's dispersion.", "check_against_measurements": {"summary": "Against measurements on dense films and bulk glasses of oxides and oxynitrides, this method's mean error, and its root-mean-square error in a change, were: density 1% low and 5% (45 cases); Young's modulus 18% low and 21% (29 cases); index 1% high and 3% (34 cases); dielectric constant κ 3% low and 37% (76 cases); Tauc gap 13% low and 23% (31 cases, and 1 with no value). Over amorphous materials of all sorts, they were 1% high and 2% for 50 bond lengths, and 1% high and 13% for 53 coordination numbers. No formation energy or thermal conductivity was compared.", "properties": {"density": {"bar": "met", "least_change_taken_as_resolved": "12%"}, "Young's modulus": {"bar": "missed, with an error in a change of 21% (23% among films), against a bar of 11% and 64% for predicting no change", "least_change_taken_as_resolved": "26%"}, "refractive index": {"bar": "missed, with an error in a change of 4.1% among films, against a bar of 3.5% and 19% for predicting no change", "least_change_taken_as_resolved": "7%"}, "dielectric constant κ": {"bar": "missed, with an error in a change of 37% (45% among films), against a bar of 15% and 90% for predicting no change", "least_change_taken_as_resolved": "57%"}, "Tauc gap": {"bar": "missed, with an error in a change of 23%, against a bar of 9% and 39% for predicting no change", "least_change_taken_as_resolved": "26%"}, "mean bond length": {"bar": "missed, with an error in a change of 2.7% among films, against a bar of 2% and 22% for predicting no change", "least_change_taken_as_resolved": "4%"}, "mean coordination number": {"bar": "missed, with an error in a change of 13% (15% among films), against a bar of 10% and 69% for predicting no change", "least_change_taken_as_resolved": "17%"}}}, "atoms_in_the_cell": {"Ba": 8, "O": 70, "Si": 6, "Ta": 20}, "density_g_per_cm3": 6.437, "youngs_modulus_gpa": 74.395, "mean_coordination": 6.059, "mean_bond_length_angstrom": 2.231, "formation_energy_ev_per_atom": -3.15, "static_dielectric_constant": 14.72, "refractive_index": 1.928, "tauc_gap_ev": 4.844, "bulk_modulus_gpa": 57.643, "shear_modulus_gpa": 28.95, "electronic_dielectric_constant": 3.597, "hse06_gap_between_levels_at_gamma_ev": 4.608, "failures": [], "structure_from_the_learned_potential": {"cubic_cell_side_angstrom": 11.586, "positions_angstrom": {"Ba": [[2.791, 10.418, 1.072], [7.206, 3.97, 3.767], [5.287, 1.142, 7.48], [9.517, 9.355, 1.387], [11.456, 1.477, 0.068], [9.605, 11.388, 8.652], [6.164, 7.041, 6.547], [1.508, 7.044, 7.32]], "O": [[2.393, 9.2, 3.377], [9.553, 0.416, 2.069], [0.107, 8.144, 0.621], [1.689, 3.133, 8.599], [0.631, 2.32, 6.416], [2.521, 5.082, 5.098], [6.503, 4.198, 7.969], [3.265, 2.967, 6.387], [5.947, 1.65, 4.974], [10.534, 7.475, 6.151], [7.033, 3.706, 10.654], [8.462, 5.78, 10.21], [5.355, 5.628, 9.757], [8.18, 6.026, 5.149], [9.324, 4.152, 7.615], [11.428, 5.003, 6.06], [1.142, 5.868, 2.054], [8.55, 6.533, 7.742], [7.874, 0.787, 0.047], [0.25, 9.532, 8.491], [4.165, 5.251, 7.298], [2.844, 5.585, 9.53], [2.562, 7.045, 0.068], [8.703, 9.084, 7.668], [3.571, 6.177, 2.958], [0.454, 6.997, 9.963], [1.134, 11.192, 4.719], [2.631, 2.122, 11.373], [2.995, 3.405, 2.317], [10.286, 10.775, 6.275], [4.213, 1.019, 2.354], [6.39, 11.008, 9.788], [0.566, 11.544, 2.094], [5.459, 9.981, 7.224], [3.725, 10.9, 9.205], [7.978, 8.774, 4.982], [0.624, 0.552, 9.236], [5.637, 7.983, 4.265], [7.87, 1.789, 8.416], [7.564, 8.152, 11.274], [4.7, 8.837, 10.959], [1.096, 4.434, 11.175], [2.568, 0.811, 7.484], [8.894, 2.901, 1.304], [6.517, 8.125, 8.961], [10.45, 5.515, 0.574], [9.426, 3.862, 5.099], [7.048, 1.305, 2.534], [1.788, 9.85, 10.417], [5.318, 6.664, 0.393], [5.232, 1.213, 11.479], [7.273, 8.399, 2.354], [2.185, 9.883, 6.953], [5.131, 4.549, 5.021], [4.021, 4.212, 11.519], [10.761, 10.547, 11.028], [0.587, 3.753, 3.609], [7.509, 5.279, 1.157], [6.238, 10.487, 0.758], [10.619, 1.566, 4.361], [3.811, 8.022, 8.808], [4.584, 8.776, 2.059], [10.285, 9.823, 3.845], [4.287, 3.246, 9.086], [6.539, 10.488, 3.77], [9.759, 8.437, 9.962], [5.649, 3.498, 1.524], [4.101, 11.176, 4.725], [3.307, 8.198, 5.393], [9.555, 3.301, 10.288]], "Si": [[6.887, 8.922, 3.836], [2.007, 2.282, 7.232], [5.027, 4.55, 8.534], [8.355, 1.352, 1.548], [3.819, 4.427, 5.866], [6.42, 0.115, 11.264]], "Ta": [[2.535, 3.791, 10.148], [8.146, 3.502, 8.866], [11.191, 3.273, 5.12], [6.111, 8.545, 0.743], [3.829, 7.89, 3.549], [9.551, 5.638, 6.288], [11.138, 11.478, 3.638], [8.978, 4.529, 0.074], [0.029, 9.03, 10.338], [5.134, 9.63, 8.946], [5.597, 0.521, 3.644], [2.614, 10.136, 5.148], [0.661, 6.354, 0.163], [9.563, 9.133, 6.018], [5.939, 4.797, 0.134], [1.806, 10.864, 8.661], [3.948, 7.002, 10.418], [2.149, 4.795, 3.167], [8.283, 7.536, 9.332], [4.117, 2.397, 0.993]]}}, "structure_relaxed_by_dft": {"cubic_cell_side_angstrom": 11.571, "positions_angstrom": {"Ba": [[2.75, 10.397, 1.091], [7.185, 3.968, 3.743], [5.296, 1.143, 7.467], [9.528, 9.309, 1.394], [11.442, 1.463, 0.104], [9.597, 11.336, 8.668], [6.155, 7.05, 6.551], [1.514, 7.005, 7.321]], "O": [[2.374, 9.186, 3.391], [9.49, 0.374, 2.141], [0.151, 8.161, 0.644], [1.699, 3.123, 8.563], [0.653, 2.33, 6.363], [2.503, 5.087, 5.106], [6.512, 4.169, 7.944], [3.288, 2.962, 6.363], [5.918, 1.69, 4.968], [10.515, 7.472, 6.107], [7.052, 3.71, 10.615], [8.465, 5.809, 10.228], [5.359, 5.61, 9.736], [8.139, 6.058, 5.148], [9.322, 4.107, 7.557], [11.417, 5.008, 6.052], [1.136, 5.911, 2.088], [8.57, 6.498, 7.753], [7.881, 0.754, 0.054], [0.23, 9.553, 8.488], [4.177, 5.243, 7.283], [2.846, 5.58, 9.496], [2.57, 7.028, 0.068], [8.73, 9.043, 7.649], [3.608, 6.136, 2.944], [0.44, 7.006, 9.965], [1.096, 11.139, 4.761], [2.608, 2.122, 11.353], [2.99, 3.404, 2.306], [10.241, 10.817, 6.228], [4.183, 1.009, 2.342], [6.385, 10.979, 9.78], [0.512, 11.482, 2.169], [5.457, 9.96, 7.196], [3.729, 10.91, 9.189], [7.92, 8.781, 5.024], [0.636, 0.563, 9.235], [5.601, 8.014, 4.279], [7.871, 1.745, 8.386], [7.56, 8.164, 11.262], [4.708, 8.826, 10.934], [1.112, 4.458, 11.17], [2.564, 0.789, 7.426], [8.908, 2.871, 1.29], [6.515, 8.122, 8.947], [10.444, 5.523, 0.592], [9.413, 3.917, 5.027], [7.01, 1.336, 2.52], [1.819, 9.815, 10.385], [5.318, 6.656, 0.384], [5.239, 1.228, 11.446], [7.255, 8.394, 2.372], [2.183, 9.824, 6.97], [5.115, 4.577, 4.982], [4.036, 4.182, 11.466], [10.793, 10.55, 11.059], [0.581, 3.749, 3.575], [7.515, 5.259, 1.167], [6.203, 10.484, 0.78], [10.579, 1.571, 4.371], [3.818, 8.018, 8.783], [4.547, 8.745, 2.041], [10.222, 9.739, 3.889], [4.283, 3.226, 9.06], [6.54, 10.508, 3.754], [9.745, 8.483, 9.976], [5.634, 3.501, 1.52], [4.093, 11.161, 4.709], [3.273, 8.161, 5.393], [9.562, 3.298, 10.253]], "Si": [[6.862, 8.94, 3.848], [2.02, 2.279, 7.192], [5.036, 4.527, 8.513], [8.335, 1.336, 1.56], [3.82, 4.434, 5.851], [6.411, 0.111, 11.255]], "Ta": [[2.536, 3.779, 10.124], [8.162, 3.461, 8.836], [11.171, 3.284, 5.089], [6.098, 8.541, 0.75], [3.814, 7.863, 3.547], [9.531, 5.637, 6.26], [11.06, 11.432, 3.703], [8.979, 4.525, 0.071], [0.05, 9.015, 10.34], [5.115, 9.616, 8.929], [5.568, 0.544, 3.642], [2.608, 10.115, 5.157], [0.673, 6.344, 0.194], [9.563, 9.138, 5.963], [5.949, 4.792, 0.126], [1.81, 10.859, 8.64], [3.954, 6.984, 10.397], [2.156, 4.799, 3.169], [8.288, 7.555, 9.319], [4.105, 2.393, 0.986]]}}, "run_times": ["melt and quench on the learned potential PET-MAD-S 1.6 (with VASP's single points, to correct its pressure), 6 runs (102 to 104 atoms): 9,008 to 10,919 s each on 4 vCPUs (AMD EPYC).", "r²SCAN+rVV10 relaxation in VASP, 6 runs (102 to 104 atoms): 922 to 2,841 s each on 16 vCPUs (AMD EPYC).", "r²SCAN response to a field in VASP, 4 runs (102 to 104 atoms): 1,954 to 3,166 s each on 16 vCPUs (AMD EPYC).", "r²SCAN+rVV10 force constants in VASP, 4 runs (102 to 104 atoms): 578 to 1,176 s each on 16 vCPUs (AMD EPYC, Intel Xeon).", "r²SCAN+rVV10 elastic constants in VASP, 6 runs (102 to 104 atoms): 1,061 to 2,107 s each on 16 vCPUs (AMD EPYC, Intel Xeon).", "HSE06 levels in VASP, 4 runs (102 to 104 atoms): 272 to 440 s each on 16 vCPUs (AMD EPYC).", "r²SCAN optical spectrum in VASP, 4 runs (102 to 104 atoms): 741 to 1,504 s each on 16 vCPUs (AMD EPYC)."]}